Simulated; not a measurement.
{"formula": "NiRhRuO6", "space_group": "P-31c", "property": "magnetic ground state among collinear orders", "method": {"name": "r²SCAN+U (U = 2.4 eV on Ni)", "program": "dft", "known_error": "On oxides and halides with a U in our tests, it told rightly whether a magnet has a net moment or is an antiferromagnet in 158 of 184, missed measured ordered moments by 0.3 μB on average, and gave an order to 10 of 11 that really have none. Its competing phases and elements may have used any of our builds. Put on one zero, their energies agreed within 0.13 meV per atom in nine of ten, but about one magnetic run in fifty ended in another state."}, "notes": ["The moments are spins alone, and a site's is that within a sphere whose radius is about 0.4 of its atom's shortest bond. That holds only a third to three quarters of a 4d or 5d ion's spin.", "The ground state leaves out spin–orbit coupling, which is strong on Rh and Ru, and can change or remove the moments, and with them the order and any gap."], "caution": "Some of these results are doubtful; see the notes after them.", "structure": {"cell": {"a": 5.031, "c": 8.61}, "sites": [["Ni", "2b", 0, 0, 0], ["Rh", "2c", "1/3", "2/3", 0.25], ["Ru", "2d", "2/3", "1/3", 0.25], ["O", "12i", 0.0018, 0.3468, 0.6284]], "relaxed_in": "r²SCAN+U (U = 2.4 eV on Ni)", "starting_structure": "a calculated one from the Alexandria database"}, "values": {"magnetic_order": "antiferromagnetic", "kind_of_order_is_decided_in_this_method": false, "net_moment_μB_per_formula_unit": 0.0, "site_moments_μB": {"Ni": [1.66, -1.66], "Rh": [0.72, -0.72], "Ru": [1.38, -1.38], "O": [0.3, -0.3, 0.24, -0.24]}, "list_of_orders": [{"order": "Ni opposed to Ru (spins opposed in all of the Rh–Ru pairs at 2.88 Å, none of the Ni–Rh pairs at 3.61 Å and none of the Ni–Ni pairs at 4.34 Å) (0.5 μB on Rh)", "energy_meV_per_magnetic_atom": -31}, {"order": "spins opposed in none of the Rh–Ru pairs at 2.88 Å, half of the Ni–Rh pairs at 3.61 Å and none of the Ni–Ni pairs at 4.34 Å", "energy_meV_per_magnetic_atom": -26}, {"order": "the ground state's order (spins opposed in none of the Rh–Ru pairs at 2.88 Å, half of the Ni–Rh pairs at 3.61 Å and all of the Ni–Ni pairs at 4.34 Å)", "energy_meV_per_magnetic_atom": -25}, {"order": "Ni opposed to Ru (spins opposed in half of the Rh–Ru pairs at 2.88 Å, half of the Ni–Rh pairs at 3.61 Å and none of the Ni–Ni pairs at 4.34 Å) (0.2 to 0.5 μB on Rh)", "energy_meV_per_magnetic_atom": -22}, {"order": "Ni opposed to Ru (spins opposed in none of the Rh–Ru pairs at 2.88 Å, all of the Ni–Rh pairs at 3.61 Å and none of the Ni–Ni pairs at 4.34 Å) (0.3 μB on Rh)", "energy_meV_per_magnetic_atom": -13.4}, {"order": "parallel spins on Ni and Ru with Rh opposed (0.5 μB on Rh)", "energy_meV_per_magnetic_atom": 0}]}, "ground_state": {"method": "r²SCAN+U", "program": "dft", "energy_above_hull_meV_per_atom": 97}, "notes_on_the_results": {"notes": ["By their coarse meshes of k-points, the list's energies can be several meV off.", "The magnetic order is undecided, since the lowest states are too close to rank with confidence. One of them has a net moment of 1.9 μB per formula unit, and the values are for another. Spins are parallel out to 2.90 Å, and opposed in half of the Ni–Rh pairs at 3.62 Å and in half of the Ni–Ru pairs at 3.62 Å. The spins form (001) layers 2.2 Å apart, two up and two down.", "This is the lowest state found from 24 collinear starts. The list's distances and energies, per Ni or Rh or Ru atom, are from rougher runs with fewer k-points, on the structure relaxed from parallel spins. With the two compared states relaxed and with the full k-points, this state lies 42 meV per Ni or Rh or Ru atom below the state whose large Ni and Ru spins are parallel. The order that is lowest in the list ends 9.6 meV per Ni or Rh or Ru atom above this one. The list leaves out further states, from −22 up. In the list, the states at −31, −26, −22, −13.4 and 0 are metals.", "In its magnetic order, a distortion shifts atoms by up to 0.05 Å, which is averaged out in the structure that is given. Before that averaging, Ni has 6 O (3 at 2.04 and 3 at 2.08 Å).", "The electrons with a U may settle in several states, and this is the lowest that a search found in this cell.", "The crystal has moments on Rh and Ru, which have no U, and in our tests on such compounds so narrow a gap in r²SCAN+U was typically a seventh of HSE06's."]}}